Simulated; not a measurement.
{"formula": "Sr3WO6", "space_group": "P2_1/c", "property": "point defect", "of": {"defect": "O vacancy", "site": ["O", "4e", 0.385, 0.0467, 0.2828]}, "method": {"name": "r²SCAN supercell at one k-point, searched from several starting structures in PBEsol, corrected for its size, and set against HSE06's band edges", "program": "VASP 6.6.1, with our DFT code for the band edges and the permittivity, our DFT code for the search for higher spins, and pydefect 0.10.1 for the correction", "known_error": "Seven anion vacancies' levels were 0.6 eV from measured ones on average; formation energies were 0.5 eV off for Schottky and Frenkel pairs, nearly all in halides, and a like calculation of neutral oxygen vacancies was 0.8 eV off."}, "notes": ["Charges from +2 to 0 were calculated, in a supercell of 80 atoms whose images lie 11.6 Å apart. There, at one mean-value k-point, away from Γ, VASP relaxed seven defect structures with PBEsol, and then, with r²SCAN, the best at each charge that the defect held. A relaxation stops, often at its first step in the second functional, once it is predicted to gain under 4 meV more in the first or 8 meV in the second, and that gain is counted. One that runs out of steps may have up to 50 meV left. The size correction (after Kumagai and Oba) uses a static permittivity of 18 to 25 by axis.", "The remaining notes are on the crystal's structure and ground state.", "In a wide-gap oxide of Ti, V, Nb, Ta, Mo or W, the gap in r²SCAN is typically 0 to 15% below the measured edge of absorption, by our tests."], "caution": "Some of these results are doubtful; see the notes after them.", "structure": {"cell": {"a": 5.821, "b": 6.07, "c": 10.18, "beta": 124.89}, "sites": [["Sr", "2a", 0, 0, 0], ["Sr", "4e", 0.2314, 0.0519, 0.7454], ["W", "2d", 0.5, 0, 0.5], ["O", "4e", 0.1858, 0.1731, 0.4552], ["O", "4e", 0.2697, 0.7371, 0.4355], ["O", "4e", 0.385, 0.0467, 0.2828]], "relaxed_in": "r²SCAN", "starting_structure": "a calculated one from the Materials Project"}, "values": {"host_band_gap_eV": 4.53, "stable_charges": null, "transition_levels": [{"charges": "+2/+1", "above_valence_band_eV": null, "below_conduction_band_eV": null}, {"charges": "+1/0", "above_valence_band_eV": null, "below_conduction_band_eV": null}], "formation_energy_with_fermi_level_at_valence_band_top_eV": {"+2": null, "+1": null, "0": 2.29}, "formation_energy_with_fermi_level_in_mid_gap_eV": null, "growth_for_these_energies": {"favours_the_defect": "most", "chemical_potentials_from_elements_at_0_K_eV": {"O": -4.01}, "in_equilibrium_with": ["elemental W", "solid SrO from the Materials Project"]}, "opposite_growth": {"chemical_potentials_from_elements_at_0_K_eV": {"O": -1.1}, "in_equilibrium_with": ["O₂ gas at 1000 K and 1 bar"], "adds_to_formation_energy_eV": 2.91}, "unpaired_electrons": {"+2": null, "+1": null, "0": null}}, "ground_state": {"method": "r²SCAN", "program": "our DFT code", "energy_above_hull_meV_per_atom": 6, "magnetic_order": "none"}, "notes_on_the_results": {"notes": ["From another starting structure this defect rearranged the whole cell, so a lower form exists, its energies are upper limits, and its levels may be wrong.", "Aligned by the mean electrostatic potential, HSE06's valence-band top lies 0.74 eV below r²SCAN's, and its conduction-band bottom 0.38 eV above r²SCAN's, whose gap is 3.41 eV with the supercell's settings. These values leave out spin–orbit coupling, which narrows the ground state's gap by 0.05 eV. Unless it is said below, a deep level stays put while those edges move, so its depth changes by that edge's shift.", "At a charge of +2, its nearest W (at first 1.93 Å away) moves about 0.2 Å outwards. At a charge of +1, with one unpaired electron and 45% of the atoms' spin on one W, its nearest W (at first 1.93 Å away) moves about 0.1 Å outwards. At a charge of 0, with two unpaired electrons and 70% of the atoms' spin on one W, its nearest W (at first 1.93 Å away) moves by under 0.05 Å on average.", "Where a closed shell's last filled and first empty orbitals lay close in energy and were at least partly localised, our DFT code relaxed it in r²SCAN both without spin and as a triplet. For the charge of 0, where they lay 0.63 eV apart, the triplet was then relaxed in VASP too, and there it lies 0.07 eV lower than the closed shell, and so takes its place. So the spin at 0 is unsure in r²SCAN. No state with opposed spins and no net moment was sought.", "It didn't settle on every site, so a lower one may have been missed. No run was made at a negative charge, since the search stops where PBEsol shows no level of the defect's own for more electrons, so such a state isn't ruled out.", "O₂ is taken as no richer than at 1000 K and 1 bar, and all else is at 0 K. With the Fermi level near enough to the valence-band top its energy is below zero, so it would form until it had pushed the Fermi level back.", "Each charge's spin was chosen at a k-point that splits degenerate levels, and in PBEsol unless another came close there or a triplet was run as above, so a higher one may be the true one. In such a compound of W, HSE06's gap may be too wide as well as too narrow, and the levels' depths err with it. The edges' error also passes into the formation energies of charged states, and of those with a shallow or localised carrier.", "At some charges this defect may have a lower structure than the one that is described here, on this site or another. So the values that this is likeliest to change aren't given, and the others are for the structures that were found.", "The remaining notes are on the crystal's structure and ground state.", "The crystal lies 6 meV per atom above another structure of this formula, one from the Materials Project in space group P1."]}, "run_times": {"this_property": ["Our DFT code, r²SCAN single point (20 atoms, 36 k-points): 14 s on 4 vCPUs (AMD EPYC).", "Our DFT code, HSE06 single point with band energies (20 atoms, 24 k-points, bands at 5 k-points): 94 s on 16 vCPUs (AMD EPYC).", "Our DFT code, r²SCAN single point with band energies (20 atoms, 64 k-points, bands at 4 k-points): 21 s on 4 vCPUs (AMD EPYC).", "Our DFT code, r²SCAN DFPT Γ-point phonons, permittivity and Born charges with their ground state (20 atoms, 36 k-points, further k-points of its own for the field's response): 51 s on 16 vCPUs (AMD EPYC).", "pydefect, finite-size charge corrections, 10 runs: 2 s each on 4 vCPUs, summing to 20 s.", "Our DFT code, r²SCAN relaxation of a supercell's atoms, to compare its spins, 2 runs (79 atoms, 1 k-point): 47 s (3 steps) and 3.5 min (spin-polarised, 6 steps) on 4 vCPUs (AMD EPYC).", "Its runs, timed or not, include those on the perfect crystal, and any on an element, but not those behind its hull of competing phases."]}}